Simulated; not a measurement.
{"film": "amorphous SiOCN with 11% H", "gas": "N₂", "method": "Plane-wave PAW DFT in VASP 6.6.1, at Γ, in fixed periodic cells with one neutral molecule or atom of the gas. The learned potential PET-MAD-S 1.6, with D3, proposed the sites and paths, and chose the optimiser's steps. Any structure here was then relaxed on r²SCAN+rVV10's own forces, with a cutoff of 400 eV and VASP's standard PAW datasets for most non-metals. Those settings also gave the vibrations, and leave multiple bonds such as N₂'s about 1% too long. Energies are single points at those structures, with more accurate datasets and a cutoff of 600 eV, in r²SCAN+rVV10, rev-vdW-DF2, PBE0-D3(BJ) and r²SCAN. The last lacks long-range dispersion, and any of them may prefer another site or path than the first's. Spin is assumed to be absent. Energies have no zero-point or thermal term, unless they say so.", "cells": "The film is modelled by 5 periodic cells, with no surface, which were chosen from 12 for a low energy and a wide gap. Each was built from chosen groups, with no dangling bond, by Wooten, Winer and Weaire's bond switching on our own rough springs, at a chosen 2.25 g/cm³, so its chemistry is assumed, and a deposited film has more defects. The learned potential PET-MAD-S 1.6 then relaxed each, with or without a brief anneal, and kept whichever of 40 or more local disturbances lowered it, and r²SCAN+rVV10 relaxed it to zero stress. This case tried 5 of them, with their atoms relaxed again in VASP.", "check_against_measurements": "This case has no verdict of its own. r²SCAN+rVV10's medians, with zero-point energy, were compared with measurements by marks that were set beforehand. For He, Ne, H₂, O₂, Ar and N₂ in plain, melt-quenched amorphous SiO₂ they're 0.07 eV from silica glass's heats of solution on average, and five bind too strongly. That passes the mark of 0.1 eV, but is 64% of their mean size, so it shows little more than that they're small. SiO₂ of ordinary density that was built by bond switching does the same.", "known_errors": "These are in r²SCAN+rVV10, with percentages of the values' mean size. A case's cells scatter by 0.12 eV (33%) on average, as a standard deviation, so a median of five is itself rough. In cells of 22 films, nearly all of light elements, eight k-points, relaxing at the final settings, or single points in a second code (our DFT code) each moved the value by at most 0.006 eV (under 2%) on average, as did eight copies of the cell with one molecule, in the learned potential. A harder search from another seed found a site more than 0.05 eV lower in 1 of 30 cells, by 0.38 eV (57% of that one).", "film_alone": {"atoms_in_a_cell": {"Si": 40, "O": 40, "N": 18, "C": 10, "H": 14}, "density_g_per_cm3": 2.34, "median_gap_at_Γ_eV": {"r²SCAN+rVV10": 4.68, "rev-vdW-DF2": 4.05, "PBE0-D3(BJ)": 6.46, "r²SCAN": 4.78}}, "definitions": "A cell's energy of solution is that of moving one molecule or atom from the vacuum to the lowest site found in that cell, and is negative where it binds. The gas has to stay whole, with no new covalent bond, though it may bind to a metal's ion, and H₂O, NH₃, HF and H₂ to any cation. The potential relaxed it from dozens of starts in each cell, and r²SCAN+rVV10 from the lowest few of those. A real film also has rare sites that cells so small lack, which could hold the first of a gas more tightly. The gas's vibrations are harmonic, with the film held. One whose force constant is negative or under 0.05 eV/Å² is listed as soft, and is raised to that wherever it's used. The film's strain energy is that of its atoms as they stand, with the gas taken away, minus the relaxed film's. Two of the film's atoms count as bonded up to 0.33 Å beyond their covalent radii's sum, but not a metal to a metal, Si or Ge, nor two cations that only share an edge. A bond is listed as broken or made only if their distance also changes by more than 0.5 Å.", "cells_with_a_value": 5, "doubts": ["Some of these results are doubtful; see the notes after them."], "free_gas_in_r²SCAN+rVV10": {"bonds_Å": [1.111], "wavenumbers_per_cm": [2500]}, "median_energy_of_solution_eV": {"r²SCAN+rVV10": -0.3, "rev-vdW-DF2": -0.29, "PBE0-D3(BJ)": -0.32, "r²SCAN": -0.09}, "methods_with_dispersion_agree": {"on_the_sign": true, "spread_eV": 0.03, "as_a_percent_of_r²SCAN+rVV10's": 10}, "r²SCAN+rVV10's_median_with_the_gas's_zero-point_energy_eV": -0.28, "by_cell": {"cell 1": {"energy_above_the_free_gas_eV": {"r²SCAN+rVV10": -0.28, "rev-vdW-DF2": -0.25, "PBE0-D3(BJ)": -0.27, "r²SCAN": -0.04}, "r²SCAN+rVV10": {"zero-point_energy_above_the_free_gas's_eV": 0.02, "gas's_wavenumbers_per_cm": [30, 60, 90, 110, 120, 2490], "gas's_bonds_Å": [1.113], "nearest_contacts_Å": "N···H 2.70, N···H 2.79, N···O 3.03, N···O 3.18, N···O 3.20, N···O 3.24", "gas's_Bader_charge": -0.01, "from_its_centre_to_the_untouched_film's_nearest_atom_Å": 2.78, "film's_largest_move_Å": "H 0.04", "film's_strain_energy_eV": 0.0, "film's_bonds_changed": "none", "gas's_atoms_from_its_centre_Å": "N 0.15 0.06 0.53; N -0.15 -0.06 -0.53", "film's_atoms_within_4_Å_of_that_centre": "H -0.64 2.63 0.73; H -2.78 0.78 -0.99; O 1.57 2.25 -1.48; O -0.88 -2.98 0.97; O 3.21 0.41 -0.54; N -1.50 2.89 1.20; O -1.78 -2.67 -1.40; N 1.46 -2.35 2.40; O 2.89 -2.26 0.07; Si -0.22 -2.76 2.42; O -2.37 -0.63 -2.74; O -1.08 -1.57 3.17; Si 3.15 1.95 -1.09; O -0.08 -1.56 -3.58; C -3.51 1.60 -0.97; H 1.17 0.61 3.77"}}, "cell 2": {"energy_above_the_free_gas_eV": {"r²SCAN+rVV10": -0.3, "rev-vdW-DF2": -0.29, "PBE0-D3(BJ)": -0.32, "r²SCAN": -0.07}, "r²SCAN+rVV10": {"zero-point_energy_above_the_free_gas's_eV": 0.02, "gas's_wavenumbers_per_cm": [40, 50, 60, 90, 120, 2490], "gas's_bonds_Å": [1.113], "nearest_contacts_Å": "N···H 2.47, N···H 2.69, N···H 2.96, N···O 3.03, N···O 3.15, N···O 3.30", "gas's_Bader_charge": -0.01, "from_its_centre_to_the_untouched_film's_nearest_atom_Å": 2.97, "film's_largest_move_Å": "H 0.05", "film's_strain_energy_eV": 0.0, "film's_bonds_changed": "none", "gas's_atoms_from_its_centre_Å": "N 0.38 -0.24 -0.32; N -0.38 0.24 0.32", "film's_atoms_within_4_Å_of_that_centre": "H 2.63 -0.39 -1.34; H -0.56 1.45 -2.55; H 1.02 -2.82 0.10; O -3.00 -0.12 -1.17; O -0.11 -0.86 3.26; N 2.39 -1.10 2.33; Si 1.34 -0.14 3.30; N 1.11 1.56 3.07; H 3.15 -0.63 1.85; C -1.42 1.40 -3.23; O -3.16 1.88 1.03; N 0.68 -3.77 -0.09; Si -2.75 0.21 -2.75; O 0.19 -0.49 -3.93; N 3.48 -0.51 -1.89"}}, "cell 3": {"energy_above_the_free_gas_eV": {"r²SCAN+rVV10": -0.33, "rev-vdW-DF2": -0.34, "PBE0-D3(BJ)": -0.34, "r²SCAN": -0.11}, "r²SCAN+rVV10": {"zero-point_energy_above_the_free_gas's_eV": 0.02, "gas's_wavenumbers_per_cm": ["soft", 50, 70, 70, 90, 2500], "gas's_bonds_Å": [1.112], "nearest_contacts_Å": "N···H 2.84, N···O 3.24, N···O 3.26, N···O 3.28, N···H 3.31, N···H 3.34", "gas's_Bader_charge": 0.0, "from_its_centre_to_the_untouched_film's_nearest_atom_Å": 3.18, "film's_largest_move_Å": "H 0.03", "film's_strain_energy_eV": 0.0, "film's_bonds_changed": "none", "gas's_atoms_from_its_centre_Å": "N 0.13 0.49 0.23; N -0.13 -0.49 -0.23", "film's_atoms_within_4_Å_of_that_centre": "H -0.43 1.12 2.94; O -3.14 0.71 0.08; O 0.13 0.41 -3.33; O 2.18 -2.40 1.09; O 0.42 -1.77 2.90; O 3.17 -1.30 -1.08; H -2.94 -1.85 0.94; H -2.92 -2.24 -0.76; O 3.72 0.83 0.27; H 0.01 3.79 0.57; Si 1.15 -3.02 2.17; N -0.55 0.66 3.84; O 0.26 3.03 -2.56"}}, "cell 4": {"energy_above_the_free_gas_eV": {"r²SCAN+rVV10": -0.3, "rev-vdW-DF2": -0.28, "PBE0-D3(BJ)": -0.3, "r²SCAN": -0.09}, "r²SCAN+rVV10": {"zero-point_energy_above_the_free_gas's_eV": 0.02, "gas's_wavenumbers_per_cm": [30, 60, 70, 90, 110, 2500], "gas's_bonds_Å": [1.112], "nearest_contacts_Å": "N···H 2.56, N···H 2.65, N···O 3.11, N···O 3.16, N···O 3.32, N···H 3.33", "gas's_Bader_charge": -0.01, "from_its_centre_to_the_untouched_film's_nearest_atom_Å": 2.8, "film's_largest_move_Å": "H 0.07", "film's_strain_energy_eV": 0.0, "film's_bonds_changed": "none", "gas's_atoms_from_its_centre_Å": "N 0.08 -0.38 -0.40; N -0.08 0.38 0.40", "film's_atoms_within_4_Å_of_that_centre": "H 1.62 2.29 0.21; H -0.53 -2.38 -2.03; O -1.07 -1.74 2.51; O -2.54 -2.01 -0.01; O 1.87 -1.74 2.05; N 3.38 -0.48 0.24; H -3.28 1.28 0.49; N 2.62 2.46 0.25; H -3.13 1.45 -1.28; H -1.84 0.42 -3.26; C -3.66 0.92 -0.48; Si 3.51 1.14 1.00; Si -3.69 -0.93 -0.50; N -1.44 -2.80 -2.24; O 2.86 0.86 2.47; Si 3.21 -1.93 1.21; O 0.32 -3.77 1.23"}}, "cell 5": {"energy_above_the_free_gas_eV": {"r²SCAN+rVV10": -0.31, "rev-vdW-DF2": -0.32, "PBE0-D3(BJ)": -0.33, "r²SCAN": -0.1}, "r²SCAN+rVV10": {"zero-point_energy_above_the_free_gas's_eV": 0.02, "gas's_wavenumbers_per_cm": ["soft", 50, 70, 90, 90, 2500], "gas's_bonds_Å": [1.112], "nearest_contacts_Å": "N···H 2.34, N···O 3.22, N···N 3.29, N···O 3.32, N···O 3.35, N···N 3.39", "gas's_Bader_charge": -0.01, "from_its_centre_to_the_untouched_film's_nearest_atom_Å": 2.93, "film's_largest_move_Å": "H 0.34", "film's_strain_energy_eV": 0.01, "film's_bonds_changed": "none", "gas's_atoms_from_its_centre_Å": "N 0.23 -0.39 -0.32; N -0.23 0.39 0.32", "film's_atoms_within_4_Å_of_that_centre": "H -0.88 2.51 1.06; O 2.58 1.37 -1.63; N 3.49 0.21 0.65; O 1.94 1.85 2.42; O 0.72 -3.66 -0.63; N 2.88 -2.46 0.13; N -1.32 3.16 1.72; N -1.48 -3.50 0.69; Si 3.80 0.52 -1.00"}}}, "notes_on_the_results": {"doubts": ["The gas broke up or bonded to the film in 28 of the learned potential's 856 relaxations to a site. Those runs are left out. Many starts force it into tight places, so that share isn't a likelihood. Such a reaction could hold it more tightly, or carry it through in another form."]}, "run_times": ["r²SCAN+rVV10 relaxation and vibrations of the free gas, in VASP (2 atoms): 443 s on 16 vCPUs (Intel Xeon).", "single points in r²SCAN+rVV10, then rev-vdW-DF2, then r²SCAN, then PBE0-D3(BJ), in VASP, 16 runs (2 to 124 atoms): 156 to 1,680 s each on 16 vCPUs (AMD EPYC, Intel Xeon).", "r²SCAN+rVV10 relaxation of the film alone, in VASP, 7 runs (122 atoms): 182 to 825 s each on 16 vCPUs (AMD EPYC, Intel Xeon).", "the search for sites and paths with the learned potential PET-MAD-S 1.6, 5 runs (124 atoms): 2,353 to 6,768 s each on 16 vCPUs (AMD EPYC, Intel Xeon).", "r²SCAN+rVV10 relaxation of the gas at a site, in VASP, 18 runs (124 atoms): 208 to 1,003 s each on 16 vCPUs (AMD EPYC, Intel Xeon).", "r²SCAN+rVV10 search for the saddle at a top, in VASP, 13 runs (124 atoms): 452 to 1,327 s each on 16 vCPUs (AMD EPYC, Intel Xeon).", "r²SCAN+rVV10 relaxations from both sides of the highest top, in VASP, 5 runs (124 atoms): 1,221 to 3,616 s each on 16 vCPUs (AMD EPYC, Intel Xeon).", "single points in r²SCAN+rVV10, in VASP, 10 runs (122 atoms): 245 to 604 s each on 16 vCPUs (AMD EPYC, Intel Xeon).", "r²SCAN+rVV10 vibrations of the gas in the held film, in VASP, 10 runs (124 atoms): 676 to 1,364 s each on 16 vCPUs (AMD EPYC, Intel Xeon)."]}